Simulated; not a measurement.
{"formula": "Sr2In2O5", "space_group": "Ima2", "property": "vacancy", "of": {"defect": "In vacancy", "site": ["In", "4b", 0.25, 0.5634, 0.028], "charge": 0}, "method": {"name": "r²SCAN supercell, relaxed in a fixed cell", "program": "dft", "known_error": "In 25 pure metals the vacancy's energy was 0.3 eV from the measured one on average and up to 1.1 eV off, and five vacancies other than O's in compounds with a gap were 0.2 to 1.1 eV too low; no alloy or metallic compound was checked, and of magnetic compounds only two oxides, whose O vacancies were 0.3 and 0.9 eV too high."}, "notes": ["It is in a supercell of 90 atoms that repeats every 12.2 Å.", "In the compound the chemical potential of In is at most its element's, and wherever it is lower, the vacancy costs less by as much.", "Only the neutral defect was calculated, though in a crystal with a gap a charged one may cost less.", "An element's sites are numbered in the order in which the structure lists them.", "The remaining notes are on the crystal's structure and ground state.", "The gap of an oxide of Zn, Cd, In or tetravalent Sn in r²SCAN is often half the real one."], "structure": {"cell": {"a": 15.862, "b": 6.066, "c": 5.837}, "sites": [["Sr", "8c", 0.107, 0.025, 0], ["In", "4a", 0, 0, 0.4866], ["In", "4b", 0.25, 0.5634, 0.028], ["O", "4b", 0.25, 0.6178, 0.3858], ["O", "8c", 0.0161, 0.7442, 0.2403], ["O", "8c", 0.1385, 0.0782, 0.4436]], "relaxed_in": "r²SCAN", "starting_structure": "a measured one from the Crystallography Open Database"}, "values": {"formation_energy_with_its_atom_put_in_its_element_eV": 5.89, "the_same_with_no_atom_moved_eV": 8.59, "element_as": "tetragonal In (space group I4/mmm)", "change_of_net_moment_muB": 1.0}, "ground_state": {"method": "r²SCAN", "program": "dft", "energy_above_hull_meV_per_atom": 46, "magnetic_order": "none"}, "notes_on_the_results": {"notes": ["Of the sites that DFT relaxed, the cheapest is In2.", "Relaxing moves the nearest atoms: 4 O by between 0.28 Å inwards and 1.21 Å outwards. The distances that shorten by 0.4 Å or more, to under 3.6 Å, are 1 O–O from 3.54 to 1.33 Å, 2 O–Sr from 3.30 to 2.86 Å, 1 In–O from 3.76 to 2.32 Å, 1 In–In from 3.69 to 3.27 Å, 2 In–O from 4.20 to 3.29 Å, 1 O–O from 3.33 to 2.84 Å and 6 more, which may include new bonds.", "The crystal's gap in r²SCAN is 1.47 eV, and the vacancy leaves no level deep in it, and no free electrons or holes. Its empty levels lie down to about 0.3 eV under the conduction band.", "A learned potential (PET-OMat) gave DFT its first guess. It also pushed the atoms around this vacancy to look for other minima, and the lowest that it reached in that way led DFT to the form that counts. Such a search can miss a still lower one. Four further starting structures for DFT, on one of the sites, had a new bond between two of the vacancy's anions. Those gave no clearly lower form. Also relaxed: In2 from its first guess, 0.75 eV higher (its largest move is O's 1.21 Å and its shortest new contact is In–O at 2.30 Å); In2 from a starting structure with bonded anions, 1.08 eV higher (its largest move is O's 3.55 Å and its shortest new contact is O–O at 1.50 Å); In2 from a starting structure with bonded anions, 1.12 eV higher (its largest move is O's 1.84 Å and its shortest new contact is O–O at 1.48 Å); In2 from a starting structure with bonded anions, 2.99 eV higher. A further site was relaxed only with that potential, which can't rule out In1."]}, "run_times": {"this_property": ["The learned potential PET-OMat, relaxations of a supercell with a vacancy (89 atoms, 2 defect positions): 87 s on 16 vCPUs (Intel Xeon).", "r²SCAN relaxation in a fixed cell, 13 runs (4 k-points): from 28 s (90 atoms, 5 steps) to 3.0 min (89 atoms, spin-polarised, 11 steps) on 16 vCPUs (AMD EPYC), summing to 17 min.", "r²SCAN single point, 16 runs (89 atoms, spin-polarised): from 28 s (4 k-points) to 1.7 min (16 k-points) on 16 vCPUs (AMD EPYC), summing to 15 min.", "r²SCAN single point, 2 runs (18 atoms): 15 s (20 k-points) and 30 s (80 k-points) on 4 vCPUs (AMD EPYC).", "Together these used 9.0 vCPU-hours.", "Its runs, timed or not, include those on the perfect crystal, but not any shared ones behind its element's energy."]}}